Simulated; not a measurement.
{"formula": "K3Bi3NpSe8", "space_group": "R-3m", "property": "band gap", "method": {"name": "HSE06, without phonons or spin–orbit coupling", "program": "dft", "known_error": "We have no test on such magnets, and in our tests on four magnetic dioxides of actinides HSE06 missed the measured gap by 0.3 eV on average."}, "notes": ["Whether the gap is direct is judged in the zone of the magnetic cell, which is twice as large as the crystal's primitive cell and folds its bands.", "Spin–orbit coupling, which is left out, may narrow this gap.", "In our tests on 266 insulators with bismuth, it took 0.45 eV off the gap in the median, and up to 1.7.", "HSE06 with spin–orbit coupling isn't set up here for magnets.", "The remaining notes are on the crystal's structure and ground state.", "A partly filled 5f shell has several states in r²SCAN, and a calculation can end in one that is up to 0.1 eV per atom above the lowest, with another gap and another ranking of the magnetic orders.", "The ground state's moments on neptunium are the spins alone, without the orbital moments that spin–orbit coupling brings. The real moments on neptunium, and their order, may be quite different, or they may vanish.", "r²SCAN puts the filled 5f levels of neptunium too high and the empty ones too low, so the real gap may be much wider than r²SCAN's.", "r²SCAN+rVV10 can choose the wrong magnetic order, or give one to a crystal that really has none."], "caution": "The crystal's structure or ground state is in some doubt; see the notes after the results.", "structure": {"cell": {"a": 8.43, "c": 23.171}, "sites": [["K", "9d", 0.5, 0, 0.5], ["Bi", "9e", 0.5, 0, 0], ["Np", "3a", 0, 0, 0], ["Se", "6c", 0, 0, 0.2615], ["Se", "18h", 0.1611, 0.8389, 0.0689]], "relaxed_in": "r²SCAN+rVV10", "starting_structure": "a calculated one from the Alexandria database"}, "values": {"band_gap_eV": 2.06, "gap_type": "indirect", "least_direct_gap_eV": 2.16, "band_gap_with_spin_orbit_eV": null}, "ground_state": {"method": "r²SCAN+rVV10", "program": "dft", "energy_above_hull_meV_per_atom": 10, "band_gap_eV": 1.35, "magnetic_order": "antiferromagnetic", "kind_of_order_is_decided_in_this_method": false}, "notes_on_the_results": {"notes": ["The remaining notes are on the crystal's structure and ground state.", "The magnetic order is undecided, since the orders that were compared may have ended in different structures or states."]}, "run_times": {"this_property": ["HSE06 single point with band energies, 2 runs (30 atoms, 9 k-points, bands at 6 k-points, spin-polarised): 24 to 25 min each on 32 vCPUs (Intel Xeon).", "PBEsol+U single point, 2 runs (30 atoms, 3 k-points, spin-polarised): 64 to 95 s each on 4 vCPUs (Intel Xeon).", "PBEsol+U search for the lowest filling of the orbitals (30 atoms, 3 k-points, spin-polarised, light settings): 12 min on 4 vCPUs (Intel Xeon).", "Together these used 27 vCPU-hours."]}}